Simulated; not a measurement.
{"formula": "Sc3CSF", "space_group": "P2_1/m", "property": "Bader charges", "method": {"name": "r²SCAN, with Bader's analysis of the density", "program": "our DFT code", "known_error": "In our tests on over 100 crystals, our DFT code's and VASP's mean charges of an element differed by 0.01 e in the median, and by about 0.3 e at most, in perchlorates, where our DFT code's match a calculation with all the electrons."}, "notes": ["Sites are numbered by element in the order of the structure's list, and are given only where an element's atoms differ by 0.05 e or more.", "A Bader charge is not an oxidation state: in a salt it's usually smaller, and in an alloy it also counts how the atoms share the space.", "Our own script averages the atoms' charges, and gives any maximum of the density on a bond between two like atoms of a non-metal or metalloid to those atoms.", "Electrons between the atoms, as in an electride, count as an atom's unless the density has a maximum there."], "caution": "The crystal's structure or ground state is in some doubt; see the notes after the results.", "structure": {"cell": {"a": 7.074, "b": 3.43, "c": 7.755, "beta": 98.85}, "sites": [["Sc", "2e", 0.0756, 0.25, 0.3553], ["Sc", "2e", 0.2087, 0.25, 0.9458], ["Sc", "2e", 0.6359, 0.25, 0.3533], ["C", "2e", 0.1512, 0.25, 0.6554], ["S", "2e", 0.6543, 0.25, 0.6944], ["F", "2e", 0.6186, 0.25, 0.0745]], "relaxed_in": "r²SCAN", "starting_structure": "a calculated one from the Alexandria database"}, "values": {"mean_charges_e": {"Sc": 1.52, "C": -2.23, "S": -1.5, "F": -0.83}, "charges_of_unlike_sites_e": {"Sc1": 1.63, "Sc2": 1.18, "Sc3": 1.75}, "mean_basin_volumes_Å3": {"Sc": 12.6, "C": 17.8, "S": 25.9, "F": 11.6}}, "ground_state": {"method": "r²SCAN", "program": "our DFT code", "energy_above_hull_meV_per_atom": 91, "magnetic_order": "ferromagnetic", "kind_of_order_is_decided_in_this_method": false}, "notes_on_the_results": {"notes": ["The remaining notes are on the crystal's structure and ground state.", "DFT often gives a metal weak moments that the real one lacks, so this one's may not be real."]}, "run_times": {"this_property": ["Our DFT code, r²SCAN single point with Bader charges, 2 runs (12 atoms, 480 k-points, spin-polarised): 45 s to 2.1 min each on 16 vCPUs."]}}